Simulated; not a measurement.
{"formula": "In2TeSe2", "space_group": "C2/m", "property": "band gap under pressure", "method": {"name": "r²SCAN+rVV10, from cells of slightly less and more volume with the shape and atoms relaxed, at 0 K", "program": "dft", "known_error": "In our tests of r²SCAN on nine mostly stiff crystals without moments, the gap's dE/d ln V was on average 1.0 eV from the measured one and its dE/dP 7 meV per GPa, though a soft crystal's error per GPa can be many times that."}, "notes": ["Its molecules, chains or layers are only weakly bound to one another, so the modulus, and any slope per GPa, is rough.", "The slopes leave out spin–orbit coupling, which can change them.", "The remaining notes are on the crystal's structure and ground state.", "Without spin–orbit coupling, a narrow gap in r²SCAN+rVV10 of a compound of Sb, Te, Hg or Tl can be too wide as well as too narrow."], "caution": "Some of these results are doubtful; see the notes after them.", "values": {"gap_slope_with_pressure_meV_per_GPa": -14.2, "gap_slope_with_log_volume_eV": 0.28, "least_direct_gap_slope_with_log_volume_eV": -0.1, "hydrostatic_bulk_modulus_GPa": 19.5}, "structure": {"cell": {"a": 20.822, "b": 4.094, "c": 6.855, "beta": 93.17}, "sites": [["In", "4i", 0.1149, 0, 0.4701], ["In", "4i", 0.3468, 0, 0.9632], ["Te", "4i", 0.2291, 0, 0.2601], ["Se", "4i", 0.0944, 0, 0.8339], ["Se", "4i", 0.4425, 0, 0.7037]], "relaxed_in": "r²SCAN+rVV10", "starting_structure": "a calculated one from the Alexandria database"}, "ground_state": {"method": "r²SCAN+rVV10", "program": "dft", "energy_above_hull_meV_per_atom": 43, "band_gap_eV": 0.6, "band_gap_with_spin_orbit_eV": 0.63, "magnetic_order": "none"}, "notes_on_the_results": {"notes": ["With 2% less and more volume (steps of 0.02 in ln V), and the shape and atoms relaxed, the pressure changes by +0.41 and −0.37 GPa, which is a bulk modulus of 19.5 GPa. Each 1% of volume changes a by 0.82%, b by 0.06% and c by 0.11%, and the angles too.", "The r²SCAN+rVV10 gap changes by −8 meV when squeezed and by +3 meV when stretched, so dE/d ln V is 0.28 eV and dE/dP is −14.2 meV per GPa. The two sides differ, so that slope is rough.", "The least direct gap changes by +3 meV when squeezed and by −1 meV when stretched, so its dE/d ln V is −0.10 eV and its dE/dP is 5.1 meV per GPa. The two sides differ, so that slope is rough.", "A slope of under 1 eV in the volume is within the method's error, so even its sign is unsure.", "The remaining notes are on the crystal's structure and ground state.", "Another structure of this formula, one built by analogy with a form of Ga₂TeSe₂, in space group I4_1md, lies 34 meV per atom below the crystal."]}, "run_times": {"this_property": ["r²SCAN+rVV10 relaxation in a fixed cell, 9 runs (10 atoms, 144 k-points): from 16 s (3 steps) to 34 s (7 steps) on 16 vCPUs (AMD EPYC), summing to 4.0 min.", "r²SCAN+rVV10 single point with band energies, 3 runs (10 atoms): from 8 s (100 k-points, bands at 34 k-points) to 8 s (80 k-points, bands at 33 k-points) on 16 vCPUs (AMD EPYC), summing to 24 s.", "Together these used 70 vCPU-minutes."]}}